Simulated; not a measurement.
{"series": "decomposition of an adsorbed fragment, as the crystal changes (reaction: SiHCl₂* → SiCl₂* + H*; face: (001)-2×1; cover of the other sites: none; other atom's group: H; strain: that of growth on Si; at the two atoms of one dimer (Si–SiHCl₂ and Si–H))", "what_changes": "the crystal", "about": "These values are gathered from the members' own records, and the series may have further members that aren't given here. A pair of members is compared in the methods that have both. The methods disagree on it if two put it in opposite orders, each by more than any stated margin, and it's otherwise too close to tell if one is within that margin. Signs are counted likewise. A percentage is null where the mean size is within the margin. Agreement between methods doesn't show that they're right.", "quantities": [{"quantity": "the barrier from the lowest earlier minimum on the surface to the saddle, in eV"}, {"quantity": "the largest rise on the whole way from the reactants to the products, any desorption included, in eV"}, {"quantity": "the reaction energy, in eV", "methods_and_checks": ["Plane-wave PAW DFT on slabs in the DFT code, with no zero-point terms. A learned potential proposed the structures, r²SCAN+rVV10 converged them, and any other method is a single point on those. This sort of step missed our check against measurements. Against a barrier that we estimated from the measured lifetime of SiH₃ on Si(001) and an assumed prefactor, with zero-point terms added and the lowest of our mechanisms, r²SCAN+rVV10 was 0.34 eV too low (36% of its size). On the same structures the error was 0.34 eV (37%) in HSE06-D3(BJ), 0.53 eV (56%) in rev-vdW-DF2, 0.40 eV (43%) in RPBE. RPBE has no dispersion term, so can put a state that dispersion binds, as it does a large adsorbed molecule, far too high. The methods' agreement is therefore also counted without it."], "members": [{"member": "Si", "note": "Its own record lists a doubt.", "r²SCAN+rVV10": -0.89, "HSE06-D3(BJ)": -0.82, "rev-vdW-DF2": -0.77, "RPBE": -0.75}, {"member": "Si₀.₅Ge₀.₅", "note": "Its own record lists a doubt. In one of its states a bare dimer is flat, and the methods disagree on what that costs.", "r²SCAN+rVV10": -0.68, "HSE06-D3(BJ)": -0.6, "rev-vdW-DF2": -0.54, "RPBE": -0.53}], "agreement": {"margin": 0.03, "all methods but RPBE": {"on_each_member's_sign": {"agree": 2, "disagree": 0}, "on_each_pair's_order": {"agree": 1, "disagree": 0}}, "all methods": {"on_each_member's_sign": {"agree": 2, "disagree": 0}, "on_each_pair's_order": {"agree": 1, "disagree": 0}}, "HSE06-D3(BJ) against r²SCAN+rVV10": {"on_each_member's_sign": {"agree": 2, "disagree": 0}, "on_each_pair's_order": {"agree": 1, "disagree": 0}, "mean_difference": 0.075, "mean_absolute_difference_as_percent_of_the_mean_size": 9.6, "mean_absolute_difference_in_changes_between_members_as_percent_of_their_mean_size": 4.8}, "rev-vdW-DF2 against r²SCAN+rVV10": {"on_each_member's_sign": {"agree": 2, "disagree": 0}, "on_each_pair's_order": {"agree": 1, "disagree": 0}, "mean_difference": 0.13, "mean_absolute_difference_as_percent_of_the_mean_size": 16.6, "mean_absolute_difference_in_changes_between_members_as_percent_of_their_mean_size": 9.5}, "RPBE against r²SCAN+rVV10": {"on_each_member's_sign": {"agree": 2, "disagree": 0}, "on_each_pair's_order": {"agree": 1, "disagree": 0}, "mean_difference": 0.145, "mean_absolute_difference_as_percent_of_the_mean_size": 18.5, "mean_absolute_difference_in_changes_between_members_as_percent_of_their_mean_size": 4.8}}}]}